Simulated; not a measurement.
{"material": "β-Al₀.₅Ga₁.₅O₃/β-AlIn₀.₅Ga₀.₅O₃ on β-Al₀.₂₅In₀.₂₅Ga₁.₅O₃(010)", "family": "junctions of β-Ga₂O₃'s alloys", "design": {"substrate": "beta-Al0.25In0.25Ga1.5O3", "face": "010", "first": "beta-Al0.5Ga1.5O3", "second": "beta-AlIn0.5Ga0.5O3"}, "junction": "β-Al₀.₅Ga₁.₅O₃/β-AlIn₀.₅Ga₀.₅O₃ on β-Al₀.₂₅In₀.₂₅Ga₁.₅O₃(010)", "structure": "β-gallia", "substrate": "β-Al₀.₂₅In₀.₂₅Ga₁.₅O₃", "face": "(010)", "method": {"program": "dft", "version": "0.2.0 for most permittivities and relaxations of superlattices", "settings": "PAW at 520 eV. Each layer is relaxed in r²SCAN as a strained bulk crystal. Its band edges are those of a dielectric-dependent hybrid, which is PBE0 with its share of exact exchange set once to the inverse of the layer's electronic permittivity in r²SCAN. r²SCAN adds the shifts from a finer k-mesh and from spin–orbit coupling. The potentials at the atoms of an r²SCAN superlattice line up the two layers, whose middles are held while the interfaces relax, and the barriers are the mean of its two interfaces'."}, "check_against_measurements": {"summary": "The barrier for electrons was compared with 10 measured junctions of β-(Al,Ga)₂O₃ on β-Ga₂O₃ (Bhuiyan et al., 2020, 2021 and 2023; Wakabayashi et al., 2018), each a valence offset from photoemission plus measured gaps, with up to 52% Al, which was rounded to eighths. Its mean error was 0.07 eV in a value and 0.12 eV in a change between two junctions, but nine of the ten come from one laboratory and are uncertain by 0.15 to 0.2 eV, and four are on (100), which isn't offered here since its calculated value depends by up to 0.2 eV on where the alloy's cell is cut. The barrier for holes, on which the type of alignment rests, failed its check, and the face's effect, alloys with In or more Al, other substrates and the gaps are unchecked.", "properties": {"barrier for electrons": {"bar": "met", "least_change_taken_as_resolved": "0.2 eV"}}, "failed": {"barrier for holes": "an error in a change of 0.133 eV, against a bar of 0.06 and 0.125 for predicting no change"}}, "warnings": "An alloy is one small ordered cell, the interfaces are undoped, and the atoms don't vibrate. Whether a layer could be grown, or would relax its strain, separate or take another structure, is untested.", "definitions": "The barrier for electrons is the second layer's conduction edge less the first's, and that for holes is the first's valence edge less the second's. Of the four methods, the last is the result, and the only one that the check against measurements speaks of. The substrate only sets the lattice in the plane. Strain is positive under tension, against a lattice that in an alloy is interpolated linearly between calculated ones.", "barriers_from_the_first_layer_into_the_second_eV": {"r²SCAN": {"electrons": -0.324, "holes": 0.072}, "HSE06": {"electrons": -0.386, "holes": 0.079}, "dielectric-dependent hybrid": {"electrons": -0.357, "holes": 0.159}, "that hybrid with spin–orbit coupling": {"electrons": -0.357, "holes": 0.16}}, "calculated_alignment": "staggered (type II)", "layers": [{"material": "β-Al₀.₅Ga₁.₅O₃", "is_an_ordered_model_of_an_alloy": true, "strains_along_the_cell_vectors_in_the_plane_percent": [1.34, 1.96], "principal_strains_in_the_plane_percent": [1.19, 2.33], "strain_along_the_growth_percent": -1.3, "mean_bonds_A": {"Al–O": 1.952, "Ga–O": 2.003, "Ga–O in tetrahedra": 1.854}, "electronic_permittivity_r2scan": 3.59, "share_of_exact_exchange": 0.279, "orbitals_of_the_edges_r2scan": {"valence": {"O 2p": 0.983, "Ga 4p": 0.006, "Ga 3d": 0.005}, "conduction": {"O 2s": 0.299, "O 2p": 0.047, "Al 3s": 0.075, "Ga 4s": 0.559, "Ga 4p": 0.019}}, "gap_eV": {"r²SCAN": 3.169, "HSE06": 4.293, "dielectric-dependent hybrid": 5.314, "that hybrid with spin–orbit coupling": 5.315}, "structure_before_relaxing_A": {"symbols": ["O", "O", "O", "O", "O", "O", "O", "O", "O", "O", "O", "O", "Al", "Al", "Ga", "Ga", "Ga", "Ga", "Ga", "Ga"], "cell": [[5.838, 0.0, 0.0], [-2.859369, 12.045265, 0.0], [0.0, 0.0, 2.975708]], "positions": [[0.170384, 1.987469, 0.0], [2.792123, 2.083831, 0.0], [0.082119, 5.974451, 0.0], [2.896512, 6.070814, 0.0], [0.186507, 9.961434, 0.0], [2.808247, 10.057796, 0.0], [4.326197, 0.048181, 1.487854], [1.616192, 3.938802, 1.487854], [4.237931, 4.035164, 1.487854], [-1.259301, 8.010101, 1.487854], [1.362438, 8.106463, 1.487854], [-1.347566, 11.997084, 1.487854], [3.032682, 4.09539, 0.0], [-0.054052, 7.949875, 0.0], [1.375633, 1.927242, 1.487854], [1.602998, 10.118023, 1.487854], [4.383867, 1.084074, 0.0], [-1.405236, 10.961191, 0.0], [0.024449, 4.938559, 1.487854], [2.954182, 7.106706, 1.487854]]}, "structure_after_relaxing_A": {"symbols": ["O", "O", "O", "O", "O", "O", "O", "O", "O", "O", "O", "O", "Al", "Al", "Ga", "Ga", "Ga", "Ga", "Ga", "Ga"], "cell": [[5.838, 0.0, 0.0], [-2.859369, 12.045265, 0.0], [0.0, 0.0, 2.967796]], "positions": [[0.173426, 1.991726, 0.0], [2.830229, 2.167219, 0.0], [0.079086, 6.0259, 0.0], [2.899545, 6.019365, -0.0], [0.148402, 9.878046, -0.0], [2.805205, 10.053539, -0.0], [4.317627, 0.030548, 1.483898], [1.643109, 3.97324, 1.483898], [4.195389, 4.10637, 1.483898], [-1.216758, 7.938895, 1.483898], [1.335522, 8.072025, 1.483898], [-1.338997, 12.014717, 1.483898], [3.016282, 4.144123, 0.0], [-0.037651, 7.901142, -0.0], [1.414937, 1.941729, 1.483898], [1.563693, 10.103535, 1.483898], [4.389538, 1.110153, 0.0], [-1.410907, 10.935112, -0.0], [0.01232, 4.942868, 1.483898], [2.96631, 7.102397, 1.483898]]}}, {"material": "β-AlIn₀.₅Ga₀.₅O₃", "is_an_ordered_model_of_an_alloy": true, "strains_along_the_cell_vectors_in_the_plane_percent": [0.33, -0.12], "principal_strains_in_the_plane_percent": [-0.4, 0.45], "strain_along_the_growth_percent": 0.38, "mean_bonds_A": {"In–O": 2.137, "Al–O": 1.98, "Al–O in tetrahedra": 1.793, "Ga–O in tetrahedra": 1.835}, "electronic_permittivity_r2scan": 3.44, "share_of_exact_exchange": 0.291, "orbitals_of_the_edges_r2scan": {"valence": {"O 2p": 0.969, "Al 3p": 0.019}, "conduction": {"O 2s": 0.265, "O 2p": 0.128, "In 5s": 0.235, "In 5p": 0.021, "Al 3s": 0.105, "Al 3p": 0.01, "Ga 4s": 0.232}}, "gap_eV": {"r²SCAN": 2.917, "HSE06": 3.986, "dielectric-dependent hybrid": 5.116, "that hybrid with spin–orbit coupling": 5.118}, "structure_before_relaxing_A": {"symbols": ["O", "O", "O", "O", "O", "O", "O", "O", "O", "O", "O", "O", "In", "In", "Al", "Al", "Al", "Al", "Ga", "Ga"], "cell": [[5.838, 0.0, 0.0], [-2.859369, 12.045265, 0.0], [0.0, 0.0, 3.067605]], "positions": [[0.170384, 1.987469, 0.0], [2.792123, 2.083831, 0.0], [0.082119, 5.974451, 0.0], [2.896512, 6.070814, 0.0], [0.186507, 9.961434, 0.0], [2.808247, 10.057796, 0.0], [4.326197, 0.048181, 1.533802], [1.616192, 3.938802, 1.533802], [4.237931, 4.035164, 1.533802], [-1.259301, 8.010101, 1.533802], [1.362438, 8.106463, 1.533802], [-1.347566, 11.997084, 1.533802], [3.032682, 4.09539, 0.0], [-0.054052, 7.949875, 0.0], [1.375633, 1.927242, 1.533802], [1.602998, 10.118023, 1.533802], [4.383867, 1.084074, 0.0], [-1.405236, 10.961191, 0.0], [0.024449, 4.938559, 1.533802], [2.954182, 7.106706, 1.533802]]}, "structure_after_relaxing_A": {"symbols": ["O", "O", "O", "O", "O", "O", "O", "O", "O", "O", "O", "O", "In", "In", "Al", "Al", "Al", "Al", "Ga", "Ga"], "cell": [[5.838, 0.0, 0.0], [-2.859369, 12.045265, 0.0], [0.0, 0.0, 3.079547]], "positions": [[0.167679, 1.741147, -0.0], [2.752133, 1.84209, -0.0], [0.112349, 5.869377, -0.0], [2.866282, 6.175888, 0.0], [0.226497, 10.203175, 0.0], [2.810951, 10.304118, 0.0], [4.347212, 0.115578, 1.539773], [1.46822, 3.687, 1.539773], [4.339244, 3.910988, 1.539773], [-1.360613, 8.134277, 1.539773], [1.51041, 8.358265, 1.539773], [-1.368582, 11.929687, 1.539773], [2.95784, 4.009974, -0.0], [0.020791, 8.035291, 0.0], [1.312381, 1.720185, 1.539773], [1.666249, 10.32508, 1.539773], [4.371239, 1.005064, -0.0], [-1.392608, 11.040201, 0.0], [0.030227, 4.85214, 1.539773], [2.948404, 7.193125, 1.539773]]}}], "superlattice": {"thicknesses_A": {"β-Al₀.₅Ga₁.₅O₃": 10.4, "β-AlIn₀.₅Ga₀.₅O₃": 10.8}, "atoms_held": [2, 5, 9, 12, 16, 19, 22, 25, 29, 32, 36, 39, 44, 47, 50, 53, 58, 61, 64, 67, 71, 74, 78, 81, 85, 88, 93, 96, 100, 103, 107, 110, 113, 116, 121, 124, 127, 130, 135, 138], "structure_before_relaxing_A": {"symbols": ["O", "O", "O", "O", "O", "O", "O", "O", "O", "O", "O", "O", "O", "O", "O", "O", "O", "O", "O", "O", "O", "O", "O", "O", "O", "O", "O", "O", "O", "O", "O", "O", "O", "O", "O", "O", "O", "O", "O", "O", "O", "O", "Al", "Al", "Al", "Al", "Al", "Al", "Al", "Ga", "Ga", "Ga", "Ga", "Ga", "Ga", "Ga", "Ga", "Ga", "Ga", "Ga", "Ga", "Ga", "Ga", "Ga", "Ga", "Ga", "Ga", "Ga", "Ga", "Ga", "O", "O", "O", "O", "O", "O", "O", "O", "O", "O", "O", "O", "O", "O", "O", "O", "O", "O", "O", "O", "O", "O", "O", "O", "O", "O", "O", "O", "O", "O", "O", "O", "O", "O", "O", "O", "O", "O", "O", "O", "O", "O", "In", "In", "In", "In", "In", "In", "In", "Al", "Al", "Al", "Al", "Al", "Al", "Al", "Al", "Al", "Al", "Al", "Al", "Al", "Al", "Ga", "Ga", "Ga", "Ga", "Ga", "Ga", "Ga"], "cell": [[5.838, 0.0, 0.0], [-2.859369, 12.045265, 0.0], [0.0, 0.0, 21.1657]], "positions": [[0.173426, 1.991726, 0.0], [0.173426, 1.991726, 2.967796], [0.173426, 1.991726, 5.935592], [0.173426, 1.991726, 8.903388], [2.830229, 2.167219, 2.967796], [2.830229, 2.167219, 5.935592], [2.830229, 2.167219, 8.903388], [0.079086, 6.0259, 0.0], [0.079086, 6.0259, 2.967796], [0.079086, 6.0259, 5.935592], [0.079086, 6.0259, 8.903388], [2.899545, 6.019365, 2.967796], [2.899545, 6.019365, 5.935592], [2.899545, 6.019365, 8.903388], [0.148402, 9.878046, 0.0], [0.148402, 9.878046, 2.967796], [0.148402, 9.878046, 5.935592], [0.148402, 9.878046, 8.903388], [2.805205, 10.053539, 2.967796], [2.805205, 10.053539, 5.935592], [2.805205, 10.053539, 8.903388], [4.317627, 0.030548, 1.483898], [4.317627, 0.030548, 4.451694], [4.317627, 0.030548, 7.41949], [1.643109, 3.97324, 1.483898], [1.643109, 3.97324, 4.451694], [1.643109, 3.97324, 7.41949], [1.643109, 3.97324, 10.387286], [4.195389, 4.10637, 1.483898], [4.195389, 4.10637, 4.451694], [4.195389, 4.10637, 7.41949], [-1.216758, 7.938895, 1.483898], [-1.216758, 7.938895, 4.451694], [-1.216758, 7.938895, 7.41949], [-1.216758, 7.938895, 10.387286], [1.335522, 8.072025, 1.483898], [1.335522, 8.072025, 4.451694], [1.335522, 8.072025, 7.41949], [-1.338997, 12.014717, 1.483898], [-1.338997, 12.014717, 4.451694], [-1.338997, 12.014717, 7.41949], [-1.338997, 12.014717, 10.387286], [3.016282, 4.144123, 0.0], [3.016282, 4.144123, 2.967796], [3.016282, 4.144123, 5.935592], [3.016282, 4.144123, 8.903388], [-0.037651, 7.901142, 2.967796], [-0.037651, 7.901142, 5.935592], [-0.037651, 7.901142, 8.903388], [1.414937, 1.941729, 1.483898], [1.414937, 1.941729, 4.451694], [1.414937, 1.941729, 7.41949], [1.563693, 10.103535, 1.483898], [1.563693, 10.103535, 4.451694], [1.563693, 10.103535, 7.41949], [1.563693, 10.103535, 10.387286], [4.389538, 1.110153, 0.0], [4.389538, 1.110153, 2.967796], [4.389538, 1.110153, 5.935592], [4.389538, 1.110153, 8.903388], [-1.410907, 10.935112, 2.967796], [-1.410907, 10.935112, 5.935592], [-1.410907, 10.935112, 8.903388], [0.01232, 4.942868, 1.483898], [0.01232, 4.942868, 4.451694], [0.01232, 4.942868, 7.41949], [2.96631, 7.102397, 1.483898], [2.96631, 7.102397, 4.451694], [2.96631, 7.102397, 7.41949], [2.96631, 7.102397, 10.387286], [0.167679, 1.741147, 11.92706], [0.167679, 1.741147, 15.006607], [0.167679, 1.741147, 18.086154], [2.752133, 1.84209, 11.92706], [2.752133, 1.84209, 15.006607], [2.752133, 1.84209, 18.086154], [2.752133, 1.84209, 0.0], [0.112349, 5.869377, 11.92706], [0.112349, 5.869377, 15.006607], [0.112349, 5.869377, 18.086154], [2.866282, 6.175888, 11.92706], [2.866282, 6.175888, 15.006607], [2.866282, 6.175888, 18.086154], [2.866282, 6.175888, 0.0], [0.226497, 10.203175, 11.92706], [0.226497, 10.203175, 15.006607], [0.226497, 10.203175, 18.086154], [2.810951, 10.304118, 11.92706], [2.810951, 10.304118, 15.006607], [2.810951, 10.304118, 18.086154], [2.810951, 10.304118, 0.0], [4.347212, 0.115578, 10.387286], [4.347212, 0.115578, 13.466833], [4.347212, 0.115578, 16.54638], [4.347212, 0.115578, 19.625927], [1.46822, 3.687, 13.466833], [1.46822, 3.687, 16.54638], [1.46822, 3.687, 19.625927], [4.339244, 3.910988, 10.387286], [4.339244, 3.910988, 13.466833], [4.339244, 3.910988, 16.54638], [4.339244, 3.910988, 19.625927], [-1.360613, 8.134277, 13.466833], [-1.360613, 8.134277, 16.54638], [-1.360613, 8.134277, 19.625927], [1.51041, 8.358265, 10.387286], [1.51041, 8.358265, 13.466833], [1.51041, 8.358265, 16.54638], [1.51041, 8.358265, 19.625927], [-1.368582, 11.929687, 13.466833], [-1.368582, 11.929687, 16.54638], [-1.368582, 11.929687, 19.625927], [2.95784, 4.009974, 11.92706], [2.95784, 4.009974, 15.006607], [2.95784, 4.009974, 18.086154], [0.020791, 8.035291, 11.92706], [0.020791, 8.035291, 15.006607], [0.020791, 8.035291, 18.086154], [0.020791, 8.035291, 0.0], [1.312381, 1.720185, 10.387286], [1.312381, 1.720185, 13.466833], [1.312381, 1.720185, 16.54638], [1.312381, 1.720185, 19.625927], [1.666249, 10.32508, 13.466833], [1.666249, 10.32508, 16.54638], [1.666249, 10.32508, 19.625927], [4.371239, 1.005064, 11.92706], [4.371239, 1.005064, 15.006607], [4.371239, 1.005064, 18.086154], [-1.392608, 11.040201, 11.92706], [-1.392608, 11.040201, 15.006607], [-1.392608, 11.040201, 18.086154], [-1.392608, 11.040201, 0.0], [0.030227, 4.85214, 10.387286], [0.030227, 4.85214, 13.466833], [0.030227, 4.85214, 16.54638], [0.030227, 4.85214, 19.625927], [2.948404, 7.193125, 13.466833], [2.948404, 7.193125, 16.54638], [2.948404, 7.193125, 19.625927]]}, "structure_after_relaxing_A": {"symbols": ["O", "O", "O", "O", "O", "O", "O", "O", "O", "O", "O", "O", "O", "O", "O", "O", "O", "O", "O", "O", "O", "O", "O", "O", "O", "O", "O", "O", "O", "O", "O", "O", "O", "O", "O", "O", "O", "O", "O", "O", "O", "O", "Al", "Al", "Al", "Al", "Al", "Al", "Al", "Ga", "Ga", "Ga", "Ga", "Ga", "Ga", "Ga", "Ga", "Ga", "Ga", "Ga", "Ga", "Ga", "Ga", "Ga", "Ga", "Ga", "Ga", "Ga", "Ga", "Ga", "O", "O", "O", "O", "O", "O", "O", "O", "O", "O", "O", "O", "O", "O", "O", "O", "O", "O", "O", "O", "O", "O", "O", "O", "O", "O", "O", "O", "O", "O", "O", "O", "O", "O", "O", "O", "O", "O", "O", "O", "O", "O", "In", "In", "In", "In", "In", "In", "In", "Al", "Al", "Al", "Al", "Al", "Al", "Al", "Al", "Al", "Al", "Al", "Al", "Al", "Al", "Ga", "Ga", "Ga", "Ga", "Ga", "Ga", "Ga"], "cell": [[5.838, 0.0, 0.0], [-2.859369, 12.045265, 0.0], [0.0, 0.0, 21.1657]], "positions": [[0.212509, 1.884855, -0.122614], [0.186154, 1.979209, 2.937661], [0.173426, 1.991726, 5.935592], [0.226635, 1.887757, 8.990363], [2.822477, 2.147607, 2.96881], [2.830229, 2.167219, 5.935592], [2.807093, 2.10921, 8.934612], [0.082177, 5.868788, -0.037618], [0.078313, 6.012763, 2.946342], [0.079086, 6.0259, 5.935592], [0.100311, 6.050486, 8.9074], [2.86746, 5.97119, 2.992531], [2.899545, 6.019365, 5.935592], [2.874233, 5.975776, 8.904501], [0.194729, 10.140023, -0.093984], [0.159032, 9.900484, 2.963357], [0.148402, 9.878046, 5.935592], [0.160423, 9.924366, 8.894761], [2.801214, 10.125665, 2.955306], [2.805205, 10.053539, 5.935592], [2.799903, 10.13934, 8.937597], [4.327418, 0.084172, 1.450135], [4.317627, 0.030548, 4.451694], [4.325638, 0.05674, 7.438471], [1.630643, 3.91839, 1.47149], [1.643109, 3.97324, 4.451694], [1.634858, 3.955686, 7.414559], [1.558903, 3.817564, 10.286702], [4.164415, 4.064178, 1.509426], [4.195389, 4.10637, 4.451694], [4.201659, 4.093376, 7.386856], [-1.33075, 7.972933, 1.679674], [-1.216758, 7.938895, 4.451694], [-1.22387, 7.934358, 7.384689], [-1.288713, 8.012692, 10.188281], [1.413381, 8.139476, 1.597322], [1.335522, 8.072025, 4.451694], [1.34113, 8.080784, 7.408953], [-1.343264, 11.973202, 1.402268], [-1.338997, 12.014717, 4.451694], [-1.331819, 12.002794, 7.427058], [-1.345137, 11.993612, 10.482705], [2.973898, 4.050397, 0.049831], [3.000809, 4.101796, 2.993165], [3.016282, 4.144123, 5.935592], [2.994841, 4.07275, 8.829242], [-0.030787, 7.926336, 3.024365], [-0.037651, 7.901142, 5.935592], [-0.020309, 7.95829, 8.824601], [1.401202, 1.874613, 1.42569], [1.414937, 1.941729, 4.451694], [1.405171, 1.902041, 7.446733], [1.635693, 10.197307, 1.42584], [1.563693, 10.103535, 4.451694], [1.571261, 10.14649, 7.437923], [1.628301, 10.219532, 10.468937], [4.387761, 1.094745, -0.089128], [4.393104, 1.111905, 2.962925], [4.389538, 1.110153, 5.935592], [4.396804, 1.110947, 8.951723], [-1.391173, 10.953295, 2.941097], [-1.410907, 10.935112, 5.935592], [-1.393706, 10.968948, 8.950629], [-0.00812, 4.869507, 1.498552], [0.01232, 4.942868, 4.451694], [0.010433, 4.95044, 7.422406], [2.935912, 7.038826, 1.513231], [2.96631, 7.102397, 4.451694], [2.963441, 7.089401, 7.424447], [2.956308, 7.13467, 10.33156], [0.17424, 1.818377, 11.957097], [0.167679, 1.741147, 15.006607], [0.166349, 1.801873, 18.074584], [2.772052, 1.90554, 11.919762], [2.752133, 1.84209, 15.006607], [2.761758, 1.873776, 18.091224], [2.793896, 2.087149, -0.061628], [0.086907, 5.816824, 11.931447], [0.112349, 5.869377, 15.006607], [0.045273, 5.810789, 18.113327], [2.892502, 6.218812, 11.934804], [2.866282, 6.175888, 15.006607], [2.820776, 6.167441, 18.059866], [2.865259, 6.001051, -0.034296], [0.198549, 10.142927, 11.97274], [0.226497, 10.203175, 15.006607], [0.224624, 10.171901, 18.080769], [2.848638, 10.230369, 12.009442], [2.810951, 10.304118, 15.006607], [2.822161, 10.286911, 18.060637], [2.843391, 10.231881, -0.121516], [4.33375, 0.097903, 10.484036], [4.347508, 0.108197, 13.470966], [4.347212, 0.115578, 16.54638], [4.342458, 0.075583, 19.543758], [1.496968, 3.701138, 13.454276], [1.46822, 3.687, 16.54638], [1.551456, 3.773737, 19.721836], [4.263669, 4.025858, 10.189075], [4.333897, 3.894211, 13.447698], [4.339244, 3.910988, 16.54638], [4.211399, 3.984391, 19.826782], [-1.35068, 8.128783, 13.450016], [-1.360613, 8.134277, 16.54638], [-1.407241, 8.074435, 19.631005], [1.406578, 8.172928, 10.270349], [1.481396, 8.34202, 13.451944], [1.51041, 8.358265, 16.54638], [1.484595, 8.295916, 19.631257], [-1.359292, 11.958449, 13.48239], [-1.368582, 11.929687, 16.54638], [-1.347182, 11.985453, 19.583074], [3.001112, 4.085697, 11.861798], [2.95784, 4.009974, 15.006607], [2.982473, 4.044637, 18.132415], [-0.025968, 7.958306, 11.860998], [0.020791, 8.035291, 15.006607], [0.003719, 7.978375, 18.103647], [-0.052486, 7.9737, 0.033025], [1.385684, 1.826804, 10.469486], [1.326646, 1.759527, 13.490913], [1.312381, 1.720185, 16.54638], [1.378123, 1.807086, 19.56643], [1.646812, 10.294937, 13.49823], [1.666249, 10.32508, 16.54638], [1.645834, 10.26685, 19.559939], [4.386949, 1.051992, 11.973204], [4.371239, 1.005064, 15.006607], [4.382929, 1.029471, 18.059114], [-1.388073, 11.034567, 11.97724], [-1.392608, 11.040201, 15.006607], [-1.384934, 11.028305, 18.074762], [-1.393176, 11.031602, -0.095321], [0.029092, 4.886686, 10.333766], [0.034186, 4.830108, 13.4766], [0.030227, 4.85214, 16.54638], [-0.002232, 4.787178, 19.66557], [2.940755, 7.212612, 13.477376], [2.948404, 7.193125, 16.54638], [2.910258, 7.103475, 19.647308]]}}, "run_times": ["r²SCAN relaxation of a strained layer in the DFT code, 2 runs (20 atoms): 31 to 130 s each on 16 vCPUs (Intel Xeon).", "r²SCAN bands and permittivity of a strained layer in the DFT code, 2 runs (20 atoms): 89 to 112 s each on 16 vCPUs (AMD EPYC, Intel Xeon).", "r²SCAN, HSE06, dielectric-dependent hybrid and spin–orbit levels of a strained layer in the DFT code, 2 runs (20 atoms): 60 to 73 s each on 16 vCPUs (AMD EPYC).", "r²SCAN relaxation of the superlattice (140 atoms): 126 s on 16 vCPUs (AMD EPYC)."]}